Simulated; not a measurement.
{"step": "cyclo[CCHCHCHCHCH]* → CHCHCHCHCHC*", "face": "γ-TiAl(110)", "about": "Part of a network of reactions for the thermal atomic layer deposition of TiAl on itself. The slab was cut from the crystal at rev-vdW-DF2's lattice (a = 2.808, c = 4.064 Å), and is 8.4 Å thick, with its lowest 57% of atoms held and Al outermost. Its indices are those of the usual four-atom cell, whose a is √2 times that one. In rev-vdW-DF2 it had the lowest surface energy, by only 1 to 3%, of 8 endings of 5 low-index faces that aren't polar, each in its smallest cell, at chemical potentials midway between those of the film's equilibria with its two neighbouring solids. In rev-vdW-DF2's tests of this slab with Cl, CO and an adatom, a finer k-mesh than the energies' moved an energy of adsorption by up to 0.02 eV (1.3%), a wider cell (where the site was the same) by 0.02 eV (1.4%), and more held layers by 0.09 eV (6.0%), where the percentages are of those energies' mean size. The film is taken to be this form of the crystal, though it may grow in another, or be amorphous. The clean slab has no moment in rev-vdW-DF2, but r²SCAN+rVV10 has a magnetic state that is 5 meV an atom lower, which isn't used.", "method": "Plane-wave PAW DFT in our DFT code. rev-vdW-DF2 made the structures and vibrations, from starts that learned potentials proposed, and r²SCAN+rVV10, optB88-vdW and RPBE are single points on those structures. optB88-vdW is close kin to rev-vdW-DF2, so their agreement shows little, and RPBE has no dispersion, so it binds large fragments too weakly. A star marks what is adsorbed. Each fragment is alone in its cell on a clean face, where a film that grows is crowded and rough. Energies are electronic, with no zero-point energy unless they say so. The slab is Al48Ti36, with its lowest 48 atoms held, in a cell of 1.37 nm² by 25 Å, with a dipole correction. Its k-mesh is 2×2 shifted for structures and 3×3 for energies, which are extrapolated from a Gaussian smearing of 0.2 eV. Each energy had a search for lower electronic states. rev-vdW-DF2's also tested for a magnet, and the other methods have spin only where it found one. Wavenumbers are with the slab held still, so by the reduced mass the stretch of a bond to one of its atoms is too low, by up to about half where that atom is much the lighter. Reactants and products are each at their lowest found, and apart, from runs that aren't among those timed here. Atoms count as bonded within 1.22 times the sum of their covalent radii plus 0.1 Å, and hollows of different stacking aren't told apart.", "search": "The learned potential PET-MAD began 18 scans and 40 guesses with the bonds half made, and refined the lowest, which it also tried at 24 other places. Another learned potential climbed from 32 copies of the lowest tops. DFT tried 2 of the lowest paths, and a lower one may exist. Moves between sites and conformers are taken to be faster than the step. One calculator jumped between all these structures, which is the likely cause of any warning on its trajectory's energy.", "known_errors": ["Against 15 barriers of small molecules on Ru, Rh, Ir and NiAl, derived from measurements (three are those of functionals that match molecular beams, one of them RPBE), the mean absolute error was 0.41 eV (46% of the mean size) in rev-vdW-DF2, 0.50 (55%) in r²SCAN+rVV10, 0.35 (39%) in optB88-vdW and 0.16 (18%) in RPBE. On average rev-vdW-DF2 put the 7 from the gas 0.56 eV (77%) too low, the 5 splittings on the surface 0.29 eV (31%) too low and the 3 recombinations 0.28 eV (22%) too high. In rev-vdW-DF2, 29 differences between them of over 0.2 eV (0.87 on average) were 58% off, and 86% had the right sign. So rev-vdW-DF2 missed our pass mark (0.2 eV and 25%, with differences under 50% off and 85% right in sign). RPBE met it. Trends between faces are barely tested. No measured case had a halogen, a precursor or a large ligand, or was on Mo or a silicide.", "A random 162 steps were searched again on PET-MAD alone, about three times as hard and from another seed. In rev-vdW-DF2 its top was over 0.1 eV lower (about 14% of a typical barrier) in 24, and that much higher in 11. Only 10 of the lower ones were converged saddles that lead to the products, and those were at most 0.5 eV lower.", "As a test of the program alone, VASP made r²SCAN+rVV10 single points on the same structures for 1099 steps of smaller fragments without spin. Its barriers differed from our DFT code's by a mean 0.004 eV (0.6% of their mean size), and by at most 0.03."], "outcome": "The top is a saddle that was converged on DFT's forces, with a negative curvature along its mode. DFT relaxations from its two sides gave the structures before and after it. Those could stop at 0.05 eV/Å, so either may be a shelf and no true minimum.", "top_above_the_reactants_eV": {"rev-vdW-DF2": 0.57, "r²SCAN+rVV10": 0.56, "optB88-vdW": 0.74, "RPBE": 1.39, "range": "0.83 eV, 102% of their mean size (0.18 eV without RPBE)"}, "reaction_energy_eV": {"rev-vdW-DF2": -0.39, "r²SCAN+rVV10": -0.48, "optB88-vdW": -0.28, "RPBE": 0.43, "range": "0.91 eV, 230% of their mean size (0.20 eV without RPBE)", "signs": "differ, but only by RPBE's"}, "rates": {"about": "By transition-state theory, at kT/h over the highest in free energy of the top and the two sides, with no tunnelling, diffusion or count of equivalent paths. Where two fragments meet, a constant is per site, and is to be multiplied by both coverages. The adsorbate's atoms vibrate harmonically on a rigid slab, with imaginary modes and those under 50 cm⁻¹ raised to that, which understates the entropy of what is loosely bound.", "°C": [200, 300, 400], "forward": {"rev-vdW-DF2_zero_point_change_to_the_top_eV": -0.19, "rev-vdW-DF2_prefactor_over_the_top_at_300_°C_per_s": "2.1e+11", "log10_rate_constant_per_s": {"rev-vdW-DF2": [7.2, 8.0, 8.5], "r²SCAN+rVV10": [7.4, 8.1, 8.6], "optB88-vdW": [5.4, 6.5, 7.2], "RPBE": [-1.6, 0.7, 2.3], "range": [9.0, 7.4, 6.3], "range_without_RPBE": [2.0, 1.6, 1.4]}}, "backward": {"rev-vdW-DF2_zero_point_change_to_the_top_eV": 0.02, "rev-vdW-DF2_prefactor_over_the_top_at_300_°C_per_s": "4.8e+12", "log10_rate_constant_per_s": {"rev-vdW-DF2": [2.3, 4.1, 5.4], "r²SCAN+rVV10": [1.4, 3.4, 4.8], "optB88-vdW": [1.6, 3.5, 4.9], "RPBE": [2.2, 4.0, 5.3], "range": [0.9, 0.7, 0.6], "range_without_RPBE": [0.9, 0.7, 0.6]}}}, "in_rev-vdW-DF2": {"apart": {"cyclo[CCHCHCHCHCH]*": "C to 2 Al", "CHCHCHCHCHC*": "C to 2 Al and 2 Ti (×2); C to 1 Al (×2); C to 1 Al and 1 Ti"}, "along_the_path": {"before": {"eV_against_the_top_on_the_structures_mesh": -0.3, "parting_C1–C2_Å": 1.55, "bonded": "C to 2 Al and 2 Ti; C to 2 Al and 1 Ti; C to 1 Al and 2 Ti; C to 1 Al (×2)"}, "top": {"eV_against_the_top_on_the_structures_mesh": 0.0, "parting_C1–C2_Å": 1.99, "bonded": "C to 2 Al and 2 Ti; C to 2 Al and 1 Ti; C to 1 Al and 2 Ti; C to 1 Al (×2)"}, "after": {"eV_against_the_top_on_the_structures_mesh": -0.4, "parting_C1–C2_Å": 2.63, "bonded": "C to 2 Al and 2 Ti; C to 2 Al and 1 Ti; C to 1 Al and 2 Ti; H to 1 Ti; C to 1 Al (×2)"}}, "at_the_top": {"bonds_to_the_slab_Å": {"C1–Ti(s)": [2.19, 2.21], "C1–Al(s)": [2.2, 2.2], "C2–Al(s)": [2.02, 2.32], "C2–Ti(s)": [2.3], "C4–Al(s)": [2.24], "C4–Ti(s)": [2.43, 2.51], "C6–Al(s)": [2.11], "C10–Al(s)": [2.18]}, "own_bonds_Å": {"C2–C4": 1.49, "C4–C6": 1.51, "C6–C8": 1.42, "C1–C10": 1.48, "C8–C10": 1.41}, "bader_charge_e": -3.54, "bader_charges_e": {"C1": -1.27, "C2": -1.0, "C4": -0.56, "C6": -0.42, "C8": -0.06, "C10": -0.33}, "work_function_eV": {"clean": 4.29, "with_it": 3.89}, "d_band_centre_of_the_bonded_atoms_when_clean_eV": 1.13, "largest_move_of_a_slab_atom_Å": 0.4, "wavenumbers_cm-1": "386i 151 183 232 256 273 340 415 457 501 523 619 673 752 812 850 876 917 958 988 1016 1078 1090 1152 1178 1294 1351 1426 2607 2902 3017 3034 3066", "structure_Å": "C1 0.00 0.00 0.50; C2 -0.95 1.71 0.86; H3 -1.21 1.34 1.87; C4 0.18 2.68 0.87; H5 -0.16 3.76 0.95; C6 1.21 2.39 1.94; H7 1.48 3.20 2.62; C8 1.30 1.06 2.42; H9 1.88 0.88 3.33; C10 0.75 -0.07 1.77; H11 0.76 -1.02 2.32; Ti(s) -0.07 -1.37 -1.24; Ti(s) 0.03 1.40 -1.19; Al(s) 2.16 -0.14 0.10; Al(s) -2.15 -0.09 0.04; Al(s) -2.47 2.73 0.00; Ti(s) 0.06 4.11 -1.20; Al(s) 2.31 2.72 0.16"}}, "run_times": ["a search for a fragment's poses with the learned potential PET-MAD (95 atoms): 773 s on 16 vCPUs (AMD EPYC).", "a search for a step's saddles with the learned potential PET-MAD (95 atoms): 1,611 s on 16 vCPUs (AMD EPYC).", "rev-vdW-DF2 search for a saddle and its ends in our DFT code, with the learned potential PET-MAD choosing the steps (95 atoms): 870 s on 16 vCPUs (AMD EPYC).", "rev-vdW-DF2 relaxation of a slab in our DFT code (84 atoms): 24 s on 16 vCPUs (AMD EPYC).", "rev-vdW-DF2 single point on a slab in our DFT code, with a search for lower electronic states, 3 runs (84 to 95 atoms): 22 to 318 s each on 16 vCPUs (AMD EPYC).", "r²SCAN+rVV10 single point on a slab in our DFT code, with a search for lower electronic states, 2 runs (84 to 95 atoms): 85 to 143 s each on 16 vCPUs (AMD EPYC).", "optB88-vdW single point on a slab in our DFT code, with a search for lower electronic states, 2 runs (84 to 95 atoms): 35 to 62 s each on 16 vCPUs (AMD EPYC).", "RPBE single point on a slab in our DFT code, with a search for lower electronic states, 2 runs (84 to 95 atoms): 26 to 39 s each on 16 vCPUs (AMD EPYC).", "searches for saddles and their ends with a learned potential, and not DFT (95 atoms): 8 s on one shared H100.", "rev-vdW-DF2 force constants of an adsorbate by finite differences in our DFT code, 2 runs (95 atoms): 366 to 665 s each on 16 vCPUs (AMD EPYC, Intel Xeon)."]}